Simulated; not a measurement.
{"formula": "Mn8Co", "space_group": "I4/mmm", "property": "magnetocrystalline anisotropy and orbital moments", "method": {"name": "r²SCAN with spin–orbit coupling, in the projected form, by second variation, summed by tetrahedra, without the spins' canting", "program": "dft", "known_error": "On 20 ferromagnetic metals in our tests, given their measured structures and orders, it had the measured easy direction for 16 and the anisotropy constant within a factor of two for 10, but another order can reverse its sign. r²SCAN has no unique form for spins that can tilt. On 60 random magnets with small cells, in the DFT code but with smearing, older PAW data and coarser k-meshes, the spin–orbit part in its multicollinear form, which we trust less, differed from the projected form's by a median of 21%, and had the other sign for 6."}, "notes": ["These values belong to the calculated collinear order, which may well not be the real one, and another order would have others.", "The anisotropy is for 0 K, and includes the dipolar energy. We haven't tested the orbital moments against measurements.", "The remaining notes are on the crystal's structure and ground state.", "r²SCAN puts the magnetic metals Cr, Fe and Co too low in energy beside many of their compounds, so one that has been made can seem unstable, most of all where that element is among its competing phases.", "r²SCAN can give a metal moments that are too large, or that the real one lacks, and can choose the wrong order.", "r²SCAN's large moments on Mn made several metals' volumes over 5% too large in our tests."], "caution": "The crystal's structure or ground state is in some doubt; see the notes after the results.", "structure": {"cell": {"a": 9.041, "c": 3.096}, "sites": [["Mn", "8h", 0.3395, 0.3395, 0], ["Mn", "8i", 0.3294, 0, 0], ["Co", "2a", 0, 0, 0]], "relaxed_in": "r²SCAN", "starting_structure": "a calculated one from the Alexandria database"}, "values": {"anisotropy_constant_MJ_per_m3": 0.096, "anisotropy_energy_meV_per_magnetic_atom": 0.0084, "easy_axis": "c", "direction_is_clear_of_the_k_point_error": true, "orbital_moments_μB": {"spins along c": {"Mn1": 0.009, "Mn2": 0.007, "Co": 0.054}, "spins along a": {"Mn1": 0.008, "Mn2": 0.007, "Co": 0.054}}}, "ground_state": {"method": "r²SCAN", "program": "dft", "energy_above_hull_meV_per_atom": 34, "magnetic_order": "antiferromagnetic"}, "notes_on_the_results": {"notes": ["In the calculated order, spins are parallel out to 2.57 Å, and opposed in all of the Mn1–Mn2 pairs at 2.61 Å and in all of the Mn2–Mn2 pairs at 2.67 Å. An element's sites are numbered as they come in the structure. The real crystal's pattern can be another.", "Spin–orbit coupling is added to the collinear state by second variation. In r²SCAN the spin moments within atomic spheres are Mn1 ±3.61, Mn2 ±3.78, Co ±1.67 μB. The magnetic atoms are taken to be those of Mn1, Mn2 and Co.", "The easy axis is c. Spins at right angles to it, along a, cost 0.0084 meV per magnetic atom more, so K = 0.096 MJ/m³, to within about 0.026 from the k-points and how they are summed.", "In meV per magnetic atom, the energy along a less that along c is made of −0.0049 from spin–orbit coupling in second variation with smearing, −0.0006 from removing the smearing and +0.0140 from the dipolar fields between the atoms (without a sample's shape). Half the change in each element's spin–orbit energy is Mn −0.0107, Co +0.0055. That splits what two elements cause together equally between them, and would add up to the first part if second order were exact.", "Orbital moments are means over a site's atoms, projected on orthogonalised (Löwdin) atomic orbitals, in second variation, and positive where parallel to the atom's spin.", "The dipolar part is summed over the spin density of the run without spin–orbit coupling. It leaves out each atom's field on itself, taking an atom to be all the points that lie nearest to it. With touching spheres as the atoms, it would be +0.0134 meV per magnetic atom, in place of +0.0140.", "In its projected form, r²SCAN sees the spin density only along the direction that is being tested, so a tilt of the spins away from that direction has no exchange field. Symmetry lets the spins cant when they lie along some of these directions. The projected form leaves out the energy of that canting, which can exceed the whole anisotropy, and reverse its sign.", "The finest k-mesh has 1,296 points. The directions' energies are summed on it by tetrahedra, which have no smearing but converge more slowly with the k-mesh. The density, the spin and orbital moments and the elements' shares have a Gaussian smearing of 0.1 eV. The PAW data and the cutoff, of 561 eV, are the defaults of the DFT code.", "The remaining notes are on the crystal's structure and ground state.", "The crystal's relaxation moved far from the starting structure."]}, "run_times": {"this_property": ["r²SCAN single point (18 atoms, 162 k-points, spin-polarised): 32 s on 8 vCPUs (Intel Xeon).", "NumPy and SciPy, dipolar sum over the spin density: 10 s on 8 vCPUs (Intel Xeon).", "r²SCAN single point with force-theorem magnetic anisotropy, continued from the converged state (18 atoms, 162 k-points, 1,296-point k-mesh for the non-self-consistent bands, spin-polarised): 8.2 min on 8 vCPUs (Intel Xeon).", "Together these used 71 vCPU-minutes."]}}